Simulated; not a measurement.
{"step": "HCHO* → CH2* + O*", "face": "δ-Ni₂Si(100)", "about": "Part of a network of reactions for the thermal atomic layer deposition of Ni2Si on itself. The slab was cut from the crystal at rev-vdW-DF2's lattice (a = 5.016, b = 3.715, c = 7.040 Å), and is 6.9 Å thick, with its lowest 44% of atoms held and Ni outermost. In rev-vdW-DF2 it had the lowest surface energy, by only 1 to 3%, of 57 endings of 9 low-index faces that aren't polar, each in its smallest cell, at chemical potentials midway between those of the film's equilibria with its two neighbouring solids. In rev-vdW-DF2's tests of this slab with Cl, CO and an adatom, a finer k-mesh than the energies' moved an energy of adsorption by up to 0.007 eV (0.5%), a wider cell (where the site was the same) by 0.009 eV (0.7%), and more held layers by 0.07 eV (5.0%), where the percentages are of those energies' mean size. The film is taken to be this form of the crystal, though it may grow in another, or be amorphous.", "method": "Plane-wave PAW DFT in our DFT code. rev-vdW-DF2 made the structures and vibrations, from starts that learned potentials proposed, and r²SCAN+rVV10, optB88-vdW and RPBE are single points on those structures. optB88-vdW is close kin to rev-vdW-DF2, so their agreement shows little, and RPBE has no dispersion, so it binds large fragments too weakly. A star marks what is adsorbed. Each fragment is alone in its cell on a clean face, where a film that grows is crowded and rough. Energies are electronic, with no zero-point energy unless they say so. The slab is Ni48Si24, with its lowest 32 atoms held, in a cell of 1.05 nm² by 22.5 Å, with a dipole correction. Its k-mesh is 2×2 shifted for structures and 3×3 for energies, which are extrapolated from a Gaussian smearing of 0.2 eV. Each energy had a search for lower electronic states. rev-vdW-DF2's also tested for a magnet, and the other methods have spin only where it found one. Wavenumbers are with the slab held still, so by the reduced mass the stretch of a bond to one of its atoms is too low, by up to about half where that atom is much the lighter. Reactants and products are each at their lowest found, and apart, from runs that aren't among those timed here. Free molecules and solids were relaxed in rev-vdW-DF2 too, in cells and meshes of their own, and each method has one cutoff for them and the slab. Atoms count as bonded within 1.22 times the sum of their covalent radii plus 0.1 Å, and hollows of different stacking aren't told apart.", "search": "The learned potential PET-MAD began 18 scans and 40 guesses with the bonds half made, and refined the lowest, which it also tried at 24 other places. Another learned potential climbed from 32 copies of the lowest tops. DFT tried 3 of the lowest paths, and a lower one may exist. Moves between sites and conformers are taken to be faster than the step. One calculator jumped between all these structures, which is the likely cause of any warning on its trajectory's energy.", "known_errors": ["Against 15 barriers of small molecules on Ru, Rh, Ir and NiAl, derived from measurements (three are those of functionals that match molecular beams, one of them RPBE), the mean absolute error was 0.41 eV (46% of the mean size) in rev-vdW-DF2, 0.50 (55%) in r²SCAN+rVV10, 0.35 (39%) in optB88-vdW and 0.16 (18%) in RPBE. On average rev-vdW-DF2 put the 7 from the gas 0.56 eV (77%) too low, the 5 splittings on the surface 0.29 eV (31%) too low and the 3 recombinations 0.28 eV (22%) too high. In rev-vdW-DF2, 29 differences between them of over 0.2 eV (0.87 on average) were 58% off, and 86% had the right sign. So rev-vdW-DF2 missed our pass mark (0.2 eV and 25%, with differences under 50% off and 85% right in sign). RPBE met it. Trends between faces are barely tested. No measured case had a halogen, a precursor or a large ligand, or was on Mo or a silicide.", "A random 162 steps were searched again on PET-MAD alone, about three times as hard and from another seed. In rev-vdW-DF2 its top was over 0.1 eV lower (about 14% of a typical barrier) in 24, and that much higher in 11. Only 10 of the lower ones were converged saddles that lead to the products, and those were at most 0.5 eV lower.", "As a test of the program alone, VASP made r²SCAN+rVV10 single points on the same structures for 1099 steps of smaller fragments without spin. Its barriers differed from our DFT code's by a mean 0.004 eV (0.6% of their mean size), and by at most 0.03."], "outcome": "The top is a saddle that was converged on DFT's forces, with a negative curvature along its mode. DFT relaxations from its two sides gave the structures before and after it. Those could stop at 0.05 eV/Å, so either may be a shelf and no true minimum.", "top_above_the_reactants_eV": {"rev-vdW-DF2": 0.68, "r²SCAN+rVV10": 0.65, "optB88-vdW": 0.65, "RPBE": 0.71, "range": "0.06 eV, 9% of their mean size (0.03 eV without RPBE)"}, "top_above_the_free_molecule_eV": {"rev-vdW-DF2": -0.4, "r²SCAN+rVV10": -0.65, "optB88-vdW": -0.44, "RPBE": 0.27, "range": "0.92 eV, 209% of their mean size (0.25 eV without RPBE)", "signs": "differ, but only by RPBE's"}, "reaction_energy_eV": {"rev-vdW-DF2": -0.51, "r²SCAN+rVV10": -0.64, "optB88-vdW": -0.52, "RPBE": -0.49, "range": "0.15 eV, 28% of their mean size (0.13 eV without RPBE)", "signs": "agree"}, "rates": {"about": "By transition-state theory, at kT/h over the highest in free energy of the top and the two sides, with no tunnelling, diffusion or count of equivalent paths. Where two fragments meet, a constant is per site, and is to be multiplied by both coverages. The adsorbate's atoms vibrate harmonically on a rigid slab, with imaginary modes and those under 50 cm⁻¹ raised to that, which understates the entropy of what is loosely bound.", "°C": [200, 300, 400], "forward": {"rev-vdW-DF2_zero_point_change_to_the_top_eV": -0.06, "rev-vdW-DF2_prefactor_over_the_top_at_300_°C_per_s": "7.6e+12", "log10_rate_constant_per_s": {"rev-vdW-DF2": [6.3, 7.5, 8.3], "r²SCAN+rVV10": [6.5, 7.7, 8.5], "optB88-vdW": [6.5, 7.6, 8.5], "RPBE": [5.9, 7.2, 8.1], "range": [0.6, 0.5, 0.4], "range_without_RPBE": [0.2, 0.2, 0.2]}}, "backward": {"rev-vdW-DF2_zero_point_change_to_the_top_eV": -0.02, "rev-vdW-DF2_prefactor_over_the_top_at_300_°C_per_s": "1.4e+13", "log10_rate_constant_per_s": {"rev-vdW-DF2": [0.7, 2.9, 4.4], "r²SCAN+rVV10": [-0.5, 1.9, 3.6], "optB88-vdW": [0.8, 3.0, 4.5], "RPBE": [0.5, 2.8, 4.3], "range": [1.3, 1.1, 0.9], "range_without_RPBE": [1.3, 1.1, 0.9]}}, "from_the_gas": {"about": "Of an ideal gas that is trapped at every collision, and then either leaves or takes this step, on 15 sites a nm².", "collisions_per_site_and_s_at_10_Pa": [15000.0, 13000.0, 12000.0], "log10_chance_per_collision": {"rev-vdW-DF2": [-0.3, -0.6, -1.0], "r²SCAN+rVV10": [0.0, 0.0, 0.0], "optB88-vdW": [-0.1, -0.4, -0.8], "RPBE": [-7.0, -6.4, -5.9], "range": [7.0, 6.4, 5.9], "range_without_RPBE": [0.3, 0.6, 1.0]}}}, "in_rev-vdW-DF2": {"apart": {"HCHO*": "C to 1 Ni; O to 1 Si", "CH2*": "C to 1 Ni and 1 Si", "O*": "O to 1 Ni and 1 Si"}, "along_the_path": {"before": {"eV_against_the_top_on_the_structures_mesh": -0.66, "parting_C1–O4_Å": 1.43, "bonded": "C to 1 Ni; O to 1 Si"}, "top": {"eV_against_the_top_on_the_structures_mesh": 0.0, "parting_C1–O4_Å": 2.02, "bonded": "C to 1 Ni and 1 Si; O to 1 Ni and 1 Si"}, "after": {"eV_against_the_top_on_the_structures_mesh": -0.2, "parting_C1–O4_Å": 2.83, "bonded": "C to 1 Ni; O to 1 Ni and 1 Si"}}, "at_the_top": {"bonds_to_the_slab_Å": {"C1–Ni(s)": [1.87], "C1–Si(s)": [2.31], "O4–Si(s)": [1.64], "O4–Ni(s)": [2.03]}, "own_bonds_Å": {"C1–H2": 1.09, "C1–H3": 1.09}, "bader_charge_e": -1.31, "bader_charges_e": {"C1": -0.19, "H2": 0.07, "H3": 0.07, "O4": -1.27}, "work_function_eV": {"clean": 4.95, "with_it": 4.9}, "d_band_centre_of_the_bonded_atoms_when_clean_eV": -1.48, "largest_move_of_a_slab_atom_Å": 0.14, "wavenumbers_cm-1": "340i 110 140 234 517 636 683 726 927 1322 3012 3113", "structure_Å": "C1 0.00 0.00 1.53; H2 0.52 -0.78 2.08; H3 -0.81 0.48 2.08; O4 -1.28 -1.35 0.76; Si(s) -0.64 -0.68 -0.59; Ni(s) 0.83 0.87 0.10; Ni(s) -2.34 -2.48 -0.56"}}, "notes": ["No barrier was sought between the gas and its adsorbed state."], "run_times": ["a search for a fragment's poses with the learned potential PET-MAD (76 atoms): 154 s on 16 vCPUs (AMD EPYC).", "a search for a step's saddles with the learned potential PET-MAD (76 atoms): 298 s on 16 vCPUs (AMD EPYC).", "rev-vdW-DF2 search for a saddle and its ends in our DFT code, with the learned potential PET-MAD choosing the steps (76 atoms): 549 s on 16 vCPUs (AMD EPYC).", "rev-vdW-DF2 relaxation of a slab in our DFT code (72 atoms): 23 s on 16 vCPUs (AMD EPYC).", "rev-vdW-DF2 single point on a slab in our DFT code, with a search for lower electronic states, 3 runs (72 to 76 atoms): 21 to 248 s each on 16 vCPUs (AMD EPYC).", "r²SCAN+rVV10 single point on a slab in our DFT code, with a search for lower electronic states, 2 runs (72 to 76 atoms): 89 to 331 s each on 16 vCPUs (AMD EPYC, Intel Xeon).", "optB88-vdW single point on a slab in our DFT code, with a search for lower electronic states, 2 runs (72 to 76 atoms): 32 to 213 s each on 16 vCPUs (AMD EPYC, Intel Xeon).", "RPBE single point on a slab in our DFT code, with a search for lower electronic states, 2 runs (72 to 76 atoms): 26 to 51 s each on 16 vCPUs (AMD EPYC, Intel Xeon).", "searches for saddles and their ends with a learned potential, and not DFT (76 atoms): 6 s on one shared H100.", "rev-vdW-DF2 force constants of an adsorbate by finite differences in our DFT code (76 atoms): 314 s on 16 vCPUs (AMD EPYC)."]}